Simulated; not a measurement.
{"formula": "Mn2SiO4", "space_group": "Pnma", "property": "relaxed structure and ground state", "method": {"name": "BEEF-vdW", "program": "VASP 6.6.1", "in_general": "The crystal is relaxed with density functional theory in VASP, a plane-wave PAW code, using BEEF-vdW, a nonlocal van der Waals functional that was trained on molecules, solids and surfaces, with spin. DFT starts from a learned potential's guess (PET-MAD or PET-OMat) where that lies near the starting structure, and from the starting structure too where the guess goes far. A few collinear magnetic orders are tried wherever a moment survives, and the relaxation keeps the starting symmetry unless such an order lowers it. All this is at 0 K, for perfectly ordered crystals, without zero-point energy, spin–orbit coupling or a Hubbard U. VASP gives the energies, forces and stresses, and our own optimiser moves the atoms and the cell, with the stress corrected for the finite cutoff."}, "caution": "Some of these results are doubtful; see the notes after them.", "structure": {"cell": {"a": 10.757, "b": 6.302, "c": 4.967}, "sites": [["Mn", "4a", 0, 0, 0], ["Mn", "4c", 0.218, 0.25, 0.4861], ["Si", "4c", 0.403, 0.25, 0.9269], ["O", "4c", 0.0454, 0.25, 0.7102], ["O", "4c", 0.4054, 0.25, 0.2555], ["O", "8d", 0.1638, 0.5408, 0.287]], "relaxed_in": "BEEF-vdW", "starting_structure": "a measured one from the Crystallography Open Database", "before_relaxation": {"space_group": "Pnma", "cell": {"a": 10.6, "b": 6.258, "c": 4.903}, "sites": [["Mn", "4a", 0, 0, 0], ["Mn", "4c", 0.2197, 0.25, 0.488], ["Si", "4c", 0.4034, 0.25, 0.9275], ["O", "4c", 0.044, 0.25, 0.711], ["O", "4c", 0.4069, 0.25, 0.2577], ["O", "8d", 0.1636, 0.5417, 0.2874]]}}, "values": {"volume_Å3_per_atom": 12.02, "density_g_per_cm3": 3.98, "formation_energy_eV_per_atom": -2.092, "band_gap_eV": 1.85, "least_direct_gap_eV": 1.94, "magnetic_order": "antiferromagnetic", "net_spin_moment_μB_per_formula_unit": 0.0, "largest_atomic_spin_moment_μB": 4.18}, "measured": ["Measured at an unlisted temperature: a = 10.600 Å, b = 6.258 Å and c = 4.903 Å (Yamazaki and Toraya, Journal of Applied Crystallography, 1999; COD 9015849). The relaxed volume is 3.5% larger. In the measured cell, the relaxed fractional coordinates put every atom within 0.02 Å of its measured place."], "notes_on_the_results": {"notes": ["Relaxed Mn₂SiO₄: space group Pnma, 28 atoms in the primitive cell, 12.02 Å³ per atom, 3.98 g/cm³", "Neighbours: Mn1 has 6 O (2 at 2.19, 2 at 2.23 and 2 at 2.28 Å) [MnO₆ octahedron, angles 71 to 109°]. Mn2 has 6 O (3 at 2.16, 1 at 2.32 and 2 at 2.36 Å) [MnO₆ octahedron, angles 68 to 116°]. Si has 4 O (1 at 1.63, 2 at 1.65 and 1 at 1.68 Å) [SiO₄ tetrahedron, angles 103 to 115°]. O1 has 1 Si at 1.68 Å and 3 Mn (1 at 2.16 and 2 at 2.19 Å). O2 has 1 Si at 1.63 Å and 3 Mn (2 at 2.23 and 1 at 2.32 Å). O3 has 1 Si at 1.65 Å and 3 Mn (1 at 2.16, 1 at 2.28 and 1 at 2.36 Å). The shortest Mn–Si distance is 2.84 Å, Mn–Mn 3.15 Å and Si–Si 3.85 Å.", "Formation energy: −2.092 eV per atom, from α-Mn (space group I-43m, taken as ferrimagnetic, unlike the real metal), Si (space group Fd-3m) and O₂ molecules.", "Magnetism: antiferromagnetic, with no net moment. Spins are opposed in all of the Mn1–Mn1 pairs at 3.15 Å and in half of the Mn1–Mn2 pairs at 3.42 Å. The moments within atomic spheres, whose radii are about 0.4 of each atom's shortest bond and so grow with it, are Mn1 ±4.16, Mn2 ±4.18 μB.", "This is the lowest state found from 35 collinear starts. On the structure relaxed from parallel spins, rougher runs with fewer k-points give the states these energies in meV per Mn, by the share of pairs that are opposed: this order (all of Mn1–Mn1 at 3.17 Å, half of Mn1–Mn2 at 3.73 Å, all of Mn2–Mn2 at 5.69 Å and all of Mn1–Mn1 at 5.94 Å), −46; all of Mn1–Mn1 at 3.17 Å, half of Mn1–Mn2 at 3.73 Å, all of Mn2–Mn2 at 5.69 Å and none of Mn1–Mn1 at 5.94 Å, −45; none of Mn1–Mn1 at 3.17 Å, all of Mn1–Mn2 at 3.73 Å, none of Mn2–Mn2 at 5.69 Å and all of Mn1–Mn1 at 5.94 Å, −45; parallel, 0. With each relaxed and with the full k-points, this state lies 49 meV per Mn below parallel spins. The list leaves out further states, from −45 up.", "By our own fit to the orders' energies, the couplings compete. So a non-collinear order, which this search leaves out, is likely to be lower.", "This order shifts atoms by up to 0.08 Å, which is averaged out in the structure above. Before that averaging, Mn2 has 6 O at 2.16 to 2.42 Å; Mn1 has 6 O at 2.16 to 2.33 Å.", "Band gap (BEEF-vdW): 1.85 eV, indirect, from a point near k = (0, 0.32, 0.38) to Γ. The least direct gap is 1.94 eV, at Γ. Here k is in the reciprocal axes of the conventional cell."]}, "run_times": {"this_calculation": ["The learned potential PET-OMat, first guess at the structure, which DFT may not use (28 atoms): 11 s on 4 vCPUs (Intel Xeon).", "VASP, BEEF-vdW single point, 40 runs (spin-polarised): from 81 s (28 atoms, 18 k-points, light settings) to 11 min (28 atoms, 60 k-points) on 32 vCPUs, summing to 2.3 h.", "The learned potential PET-OMat, finite-difference Hessian to precondition DFT's relaxation, 5 runs (28 atoms): 10 to 15 s each on 4 vCPUs (AMD EPYC), summing to 61 s.", "VASP, BEEF-vdW relaxation, 5 runs (28 atoms, 18 k-points, spin-polarised): from 5.7 min to 13 min (both of those: 3 steps) on 32 vCPUs, summing to 45 min.", "VASP, BEEF-vdW single point with band energies (28 atoms, 72 k-points, bands at 145 k-points, spin-polarised): 28 min on 32 vCPUs (AMD EPYC).", "Together these used 112 vCPU-hours."]}}